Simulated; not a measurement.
{"formula": "Na4SrSi3O9", "space_group": "R32", "property": "second-order optical susceptibility", "method": {"name": "r²SCAN perturbation theory to third order, for the electrons at low frequency with the ions held", "program": "The DFT code for the response for the crystal's structure, with our own scripts for the figures over directions", "known_error": "In our tests on 17 crystals with gaps over 1.5 eV in r²SCAN, a main entry was typically 15% from the one measured with infrared light and at worst 3 times it, in NaNO₂, and small entries were far rougher."}, "notes": ["The response has local fields but no excitons, and keeps r²SCAN's own gap, which is about 5.0 eV on its k-mesh, though a mesh can miss the band edges.", "d is half of χ⁽²⁾, in Voigt's notation with x along a and z along c. Symmetry, and Kleinman's at low frequency, gives the entries that aren't listed, and all change sign in the inverted crystal.", "A powder's d is Kurtz and Perry's root mean square over orientations, which ignores phase matching. The largest d is a size, without its sign.", "Miller's ratio is the powder's d over the cube of the mean linear susceptibility.", "The remaining notes are on the crystal's structure and ground state.", "The gap in r²SCAN is typically 20 to 30% too narrow, by our tests."], "caution": "Some of these results are doubtful; see the notes after them.", "structure": {"cell": {"a": 10.779, "c": 6.557}, "sites": [["Na", "3a", 0, 0, 0], ["Na", "9e", 0.4802, 0, 0.5], ["Sr", "3b", 0, 0, 0.5], ["Si", "9d", 0.5339, 0, 0], ["O", "9e", 0.7404, 0, 0.5], ["O", "18f", 0.0634, 0.2022, 0.2309]], "relaxed_in": "r²SCAN", "starting_structure": "a calculated one from the Materials Project"}, "values": {"powder_d_pm_per_V": 0.05, "largest_d_with_pump_and_harmonic_polarised_alike_pm_per_V": 0.07, "light_polarised_for_that_d": "along a", "d_pm_per_V": {"d11": -0.07}, "refractive_indices_for_light_polarised": {"across c": 1.591, "along c": 1.583}, "miller_ratio_pm_per_V": 0.014}, "ground_state": {"method": "r²SCAN", "program": "dft", "energy_above_hull_meV_per_atom": 36, "magnetic_order": "none"}, "notes_on_the_results": {"notes": ["A vibration at Γ is imaginary, at 75i cm⁻¹, so in r²SCAN the crystal would distort, unless zero-point motion or heat holds it. The values are for the structure as it stands.", "The structure was relaxed with older ones."]}, "run_times": {"this_property": ["r²SCAN DFPT Raman tensors and χ⁽²⁾ with their ground state (17 atoms, 3×3×3 k-mesh, further k-points of its own for the field's response): 46 s on 16 vCPUs (Intel Xeon)."]}}